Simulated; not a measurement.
{"formula": "BiAlTaO6", "space_group": "P312", "property": "optical response and colour of a metal", "method": {"name": "r²SCAN", "program": "dft", "known_error": "In our tests on 21 metals, its reflectance near 633 nm missed the measured one by 4 percentage points in the median, but by 19 to 28 in copper, TiN and AuAl₂, and in an earlier test by 38 in VN."}, "notes": ["The spectrum is that of independent particles, without local fields or spin–orbit coupling. The free electrons' damping isn't calculated, but taken as 0.1 eV. The transitions between bands are smeared by 0.1 eV, and their lifetimes, which would smooth peaks and dips, are left out.", "A reflectance is a flat surface's at normal incidence, and the colour is that of its mirror reflection in daylight. They and ε are means over polarisations. The film is free-standing and has that mean ε, and the sunlight is AM1.5G. The sphere is far smaller than the wavelength, and a value for a range is a mean over photon energy. The dip is the lowest clear local minimum from 390 to 750 nm, and its place is only rough.", "The lowest plasmon is taken as the first energy at which ε₁ rises through zero with an ε₂ under 2, or under 5 if that zero is sharp. The strongest peak of energy loss can lie far higher."], "caution": "The crystal's structure or ground state is in some doubt; see the notes after the results.", "structure": {"cell": {"a": 5.118, "c": 4.713}, "sites": [["Bi", "1a", 0, 0, 0], ["Al", "1d", "1/3", "2/3", 0.5], ["Ta", "1f", "2/3", "1/3", 0.5], ["O", "6l", 0.0107, 0.3678, 0.2784]], "relaxed_in": "r²SCAN", "starting_structure": "a calculated one from the Alexandria database"}, "values": {"unscreened_plasma_energy_of_free_electrons_eV": 2.55, "least_unscreened_plasma_energy_over_polarisations_eV": 2.39, "polarisation_of_plasmon_and_onset": "along c", "lowest_plasmon_eV": 1.02, "interband_onset_eV": 1.07, "width_of_clear_window_above_plasmon_eV": 0.05, "reflectance_percent": {"450 nm": 20, "550 nm": 18, "633 nm": 22, "650 nm": 21}, "permittivity_at_633_nm": {"ε1": 5.2, "ε2": 4.1}, "dip_in_reflectance": {"wavelength_nm": 570, "reflectance_percent": 16}, "interband_ε2": {"0.5 eV": 0.0, "0.75 eV": 0.0, "1 eV": 0.25, "1.25 eV": 1.6, "1.5 eV": 1.6, "2 eV": 4.2, "3 eV": 2.6, "5 eV": 1.5}, "colour_CIELAB": {"L*": 51, "a*": 0, "b*": 0, "C*": 0}, "sunlight_absorbed_by_an_opaque_piece_percent": 77, "daylight_through_a_10_nm_film_percent": 69, "width_of_hyperbolic_range_eV": 0.02, "absorption_of_a_small_sphere_in_water_um2_per_um3": {"400 to 700 nm": 13, "700 to 1350 nm": 5.5}, "mean_interband_ε2_from_800_to_2500_nm": 0.74}, "ground_state": {"method": "r²SCAN", "program": "dft", "energy_above_hull_meV_per_atom": 111, "magnetic_order": "none"}, "notes_on_the_results": {"notes": ["The free electrons' plasma energy is 2.55 eV (2.4 across c and 2.9 along c). The plasmon is given for light polarised along c, where the crystal conducts best. With the transitions between bands, the lowest plasmon lies at 1.02 eV, where that polarisation's ε₁ rises through zero and ε₂, with the free electrons' part, is 1.4. By axis, the lowest plasmons are: 0.89 eV across c and 1.02 eV along c.", "Up to 8 eV, the mean ε₂ of the transitions between bands has 5 peaks, of which the lowest in energy and the most prominent are 4.2 at 2.0 eV, 4.2 at 2.5 eV, 6.3 at 6.0 eV and 4.7 at 7.5 eV. For light polarised along c, the ε₂ of the transitions between bands first reaches 1 at 1.07 eV. It stays under 1 from the plasmon up to 1.07 eV, which is a clear window of 0.05 eV, less than the transitions are smeared by.", "Between 0.5 and 5 eV, a small sphere of it in water absorbs with its most prominent peak at 0.74 eV, where its cross-section for each volume is 40 μm² per μm³ and ε is −3.4 + 1.4i for the polarisation that absorbs most. The sphere's plasmon needs ε₁ near −3.5 and a small ε₂.", "From 0.90 eV to 1.02 eV, ε₁ is negative for one polarisation and positive for another. But to count as hyperbolic it has to be larger in size than ε₂ in both, and no such range is 0.05 eV wide. Within that stretch it comes nearest at 0.94 eV, where ε is 0.90 + 0.71i across c and −1.7 + 1.2i along c.", "The remaining notes are on the crystal's structure and ground state.", "By the formula's charges, its Bi has a partly filled s shell, so in the real crystal those ions may split into two valences and open a gap. In our tests BaBiO₃, SrBiO₃ and BiO₂ were metals with one Bi site, but had gaps in lower forms with two."]}, "run_times": {"this_property": ["r²SCAN single point with independent-particle optics (9 atoms, 9×9×9 k-mesh, 74 bands, k·p interpolation between the k-points): 68 s on 4 vCPUs (Intel Xeon)."]}}